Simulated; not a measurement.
{"material": "amorphous SiO₂/largely crystalline HfO₂ with an oxide layer of 75% Dy and 25% Na", "family": "dipole layers between amorphous silica and largely crystalline hafnia", "design": {"dopant": "Na", "codopant": "Dy", "share": 75}, "added_cations_1e14_per_cm2": {"Dy": 5.44, "Na": 1.81}, "method": "Learned potentials made this structure. NEP89 quenched the two films, and PET-MAD relaxed them, and then, with every mass set to 25 u, melted the middle of the stack at 5000 K, held it at 3200 K for 4.5 ps, cooled it to 1400 K in 9 ps and then to 100 K, and relaxed it. r²SCAN in our DFT code at 500 eV (PAW, Γ point, dipole correction) then relaxed it for up to 12 steps, towards 0.12 eV/Å. Atoms tagged 0 stayed where the potentials put them, and those tagged 2 moved as one body. The undoped stacks' and crystalline oxides' values were calculated beforehand in our DFT code, with the same PAW files. A threshold shift is the vacuum step of a blank, which is the same stack with a layer of HfO₂, less this stack's. The learned potential is poor for open 4f shells, so it melted Y in place of Dy, and only the DFT relaxation tells the two apart. There Dy is trivalent, with its 4f electrons held in the core, so their levels are left out of the gap.", "check_against_measurements": "This method missed its check: for six elements, differences between mean shifts were 0.32 V off, where 0.25 was allowed and predicting no change gives 0.44. That supports a large change's direction, and not its size. The other quantities are unchecked. Measured with Dy alone, in other stacks: about −0.25 V from a 1 nm cap, of which an unknown share reached the interface (Van Elshocht et al., Journal of Vacuum Science and Technology B 27, 209, 2009). No measured shift was compared for Na.", "limits": "There is no silicon channel, gate metal or fixed charge, and the layer was put at the interface by hand. The potentials have no explicit long-range electrostatics. PET-MAD's energies favour large dipoles more than r²SCAN's do, so it probably exaggerates differences between layers. The slab's free faces can set its gap. The melt's height is fixed by an assumed volume for each oxide, which the added thickness mostly repeats.", "note": "This is one small glass. Its step scatters from glass to glass by 0.6 to 1.2 V, depending on the layer, so only the mean of many is a prediction. A state's shares are as our DFT code divides it among the atoms, and another division would give other shares.", "caution": "Some of these results are doubtful; see the notes after them.", "zero_of_the_shifts": "The blank only adds HfO₂ to HfO₂, which should shift nothing, yet its vacuum step lies 0.26 ± 0.05 V from that of the stack with no layer, for an unknown cause. So the zero of these shifts is unsure by about that much, and those from the blank were mostly more negative than the measured ones.", "threshold_shift_of_all_cells_V": {"mean": -0.84, "standard_error": 0.089, "cells": 127, "mean_from_the_stack_with_no_layer": -0.579}, "r2SCAN": {"vacuum_step_hafnia_less_silica_eV": -1.01, "slab_gap_eV": 4.043, "highest_filled_state_shares": {"Si": 0.0, "O": 0.93, "Hf": 0.0, "Na": 0.02, "Dy": 0.04}, "lowest_empty_state_shares": {"Si": 0.0, "O": 0.41, "Hf": 0.58, "Na": 0.0, "Dy": 0.01}, "threshold_shift_V": -0.382, "largest_force_left_eV_per_angstrom": 1.504, "dopants": {"Dy": {"effective_coordination_number": 4.41, "oxygen_bond_angstrom": 2.201, "share_of_its_oxygens_on_Si": 0.35, "share_of_its_oxygens_on_Hf": 0.55}, "Na": {"effective_coordination_number": 3.71, "oxygen_bond_angstrom": 2.378, "share_of_its_oxygens_on_Si": 0.57, "share_of_its_oxygens_on_Hf": 0.29}}, "Si_O_Si_bridges": 44, "oxygens_on_one_Si": 8, "O_O_bonds": 0}, "structure_from_the_learned_potentials": {"cell_angstrom": [10.5, 10.5, 29.0], "elements": "Si O O O O O O O O O Si Si O Si O O O O O Si O O Si Si Si O O Si O O O O O Si Si Si Si O O O Si O Si O O Si O Si O O O O O O O Si Si O O Si O Si Si O O Si O O O O O Si Hf Hf O Hf Hf O O O Hf O Hf O O O O O O O O O O O Hf Hf O O O O O O O O O O O Hf O O O Hf O Hf Hf O Hf O O Hf O Hf Hf O O Hf O O Hf O O Hf Hf O Hf O O O Hf O Hf O O Hf Na O Dy O O Dy O O O O Dy Dy Na Dy O O Dy O", "tags": "010010000000111110100001100110100011110101010110101010110010011000011110111212122212222222211122112221121221121212111212122211122111212111121221111111111111111111", "positions_angstrom": [[1.001, 0.464, 6.267], [0.758, 9.053, 9.971], [0.733, 9.462, 5.64], [10.414, 1.648, 5.926], [2.744, 8.376, 11.556], [9.079, 9.995, 8.604], [3.467, 5.588, 7.479], [7.79, 6.24, 5.279], [2.524, 7.428, 5.654], [0.857, 7.606, 7.592], [3.625, 1.691, 6.731], [9.263, 5.832, 5.862], [9.463, 1.942, 12.491], [4.057, 9.278, 11.481], [9.033, 1.971, 17.62], [7.197, 4.129, 12.391], [7.291, 6.644, 11.686], [1.061, 4.887, 7.829], [0.779, 9.957, 12.536], [0.24, 6.236, 8.222], [2.949, 3.075, 7.217], [9.174, 3.035, 7.958], [0.988, 7.881, 5.989], [7.878, 5.124, 11.387], [1.891, 3.729, 10.973], [4.939, 6.402, 5.331], [7.831, 2.153, 5.901], [9.754, 2.143, 10.947], [0.144, 6.285, 9.803], [4.55, 7.909, 7.411], [4.832, 1.664, 10.402], [6.599, 3.22, 7.958], [0.977, 0.293, 7.873], [2.572, 4.368, 8.092], [5.073, 6.045, 15.553], [0.096, 10.273, 9.134], [0.271, 6.009, 11.392], [7.452, 8.98, 10.461], [10.41, 6.859, 5.269], [5.346, 8.42, 12.04], [3.802, 6.824, 6.446], [8.281, 2.375, 10.194], [9.294, 2.764, 6.335], [7.798, 4.796, 9.769], [5.089, 1.95, 6.063], [6.437, 7.792, 10.985], [2.786, 4.057, 9.654], [7.906, 3.385, 8.936], [0.397, 3.26, 10.578], [3.947, 0.714, 7.964], [3.719, 0.163, 12.294], [9.305, 6.053, 7.486], [10.435, 0.866, 10.265], [6.349, 5.993, 7.441], [1.602, 5.133, 11.753], [4.125, 1.733, 11.893], [7.565, 9.588, 8.935], [6.233, 4.165, 5.504], [0.351, 7.469, 12.064], [6.339, 5.727, 5.834], [6.504, 0.295, 8.709], [4.951, 0.518, 9.223], [1.164, 8.784, 11.543], [2.498, 0.951, 5.819], [7.126, 8.416, 7.916], [6.422, 2.822, 6.372], [9.533, 4.225, 5.609], [9.432, 5.28, 11.897], [5.656, 7.156, 9.723], [2.731, 2.616, 11.826], [4.45, 9.662, 9.957], [5.906, 7.376, 8.146], [1.737, 2.89, 19.56], [8.838, 3.035, 19.499], [7.16, 10.045, 16.341], [8.795, 7.094, 23.302], [5.367, 8.564, 19.463], [1.791, 8.348, 21.718], [5.198, 1.72, 17.474], [1.794, 0.374, 21.912], [3.544, 9.761, 22.201], [5.293, 8.349, 21.72], [6.859, 5.562, 18.334], [0.047, 5.944, 23.726], [3.543, 3.138, 23.673], [8.794, 5.622, 21.916], [0.044, 8.384, 23.674], [5.292, 3.098, 21.716], [7.04, 3.136, 23.672], [7.043, 8.387, 23.677], [3.545, 0.698, 23.726], [5.021, 6.642, 19.095], [3.725, 5.911, 16.512], [9.378, 9.436, 17.851], [3.544, 4.509, 22.201], [0.044, 9.759, 22.204], [10.352, 6.6, 16.634], [2.25, 7.0, 18.444], [0.044, 3.136, 23.671], [7.043, 0.697, 23.731], [1.794, 3.099, 21.716], [7.025, 9.603, 20.066], [0.058, 4.3, 20.064], [3.544, 5.947, 23.729], [10.388, 7.223, 19.546], [8.793, 8.349, 21.72], [5.296, 0.373, 21.912], [0.071, 0.623, 17.812], [3.519, 4.216, 20.102], [5.293, 5.623, 21.913], [1.839, 9.676, 17.916], [7.043, 9.759, 22.206], [6.895, 2.336, 15.391], [1.795, 7.094, 23.3], [5.327, 2.809, 19.543], [1.749, 4.396, 18.127], [7.188, 1.286, 17.072], [8.793, 0.372, 21.917], [0.021, 0.34, 15.822], [5.294, 1.844, 23.3], [7.037, 0.02, 13.129], [8.794, 1.845, 23.301], [5.293, 7.094, 23.302], [7.042, 5.948, 23.726], [3.594, 1.7, 19.535], [3.474, 0.617, 17.71], [0.003, 1.815, 19.643], [0.044, 0.697, 23.727], [1.795, 1.846, 23.3], [8.756, 4.709, 18.199], [0.08, 9.718, 20.111], [1.65, 8.534, 19.616], [7.042, 4.51, 22.201], [1.772, 1.778, 17.786], [0.045, 4.51, 22.201], [7.09, 1.881, 19.231], [6.975, 4.313, 20.058], [4.569, 9.304, 17.731], [8.819, 8.617, 19.571], [1.796, 5.624, 21.91], [0.118, 5.683, 18.294], [3.54, 8.388, 23.672], [8.793, 3.098, 21.718], [3.53, 5.403, 18.46], [7.889, 5.763, 14.306], [8.376, 8.05, 14.389], [4.78, 2.745, 15.286], [6.484, 6.024, 16.403], [3.351, 0.924, 15.675], [1.609, 0.206, 14.397], [4.828, 7.574, 15.024], [5.22, 4.208, 18.064], [7.43, 7.349, 18.916], [3.536, 9.278, 20.109], [3.036, 8.058, 16.457], [9.873, 8.534, 15.801], [8.948, 9.55, 12.428], [7.381, 2.077, 13.196], [5.041, 4.763, 14.619], [1.587, 8.713, 15.1], [6.539, 9.058, 14.535], [5.011, 2.248, 13.113]]}, "structure_after_r2SCAN": {"cell_angstrom": [10.5, 10.5, 29.0], "elements": "Si O O O O O O O O O Si Si O Si O O O O O Si O O Si Si Si O O Si O O O O O Si Si Si Si O O O Si O Si O O Si O Si O O O O O O O Si Si O O Si O Si Si O O Si O O O O O Si Hf Hf O Hf Hf O O O Hf O Hf O O O O O O O O O O O Hf Hf O O O O O O O O O O O Hf O O O Hf O Hf Hf O Hf O O Hf O Hf Hf O O Hf O O Hf O O Hf Hf O Hf O O O Hf O Hf O O Hf Na O Dy O O Dy O O O O Dy Dy Na Dy O O Dy O", "tags": "010010000000111110100001100110100011110101010110101010110010011000011110111212122212222222211122112221121221121212111212122211122111212111121221111111111111111111", "positions_angstrom": [[1.001, 0.464, 6.267], [0.734, 9.057, 9.933], [0.733, 9.462, 5.64], [10.414, 1.648, 5.926], [2.698, 8.445, 11.524], [9.079, 9.995, 8.604], [3.467, 5.588, 7.479], [7.79, 6.24, 5.279], [2.524, 7.428, 5.654], [0.857, 7.606, 7.592], [3.625, 1.691, 6.731], [9.263, 5.832, 5.862], [9.553, 1.946, 12.527], [4.026, 9.302, 11.414], [8.28, 2.946, 17.276], [7.211, 4.098, 12.398], [7.238, 6.602, 11.716], [1.061, 4.887, 7.829], [0.693, 10.112, 12.357], [0.24, 6.236, 8.222], [2.949, 3.075, 7.217], [9.174, 3.035, 7.958], [0.988, 7.881, 5.989], [7.881, 5.109, 11.412], [1.854, 3.741, 10.956], [4.939, 6.402, 5.331], [7.831, 2.153, 5.901], [9.723, 2.174, 10.936], [0.147, 6.304, 9.804], [4.55, 7.909, 7.411], [4.772, 1.711, 10.346], [6.599, 3.22, 7.958], [0.977, 0.293, 7.873], [2.572, 4.368, 8.092], [4.337, 6.864, 15.046], [0.086, 10.292, 9.125], [0.27, 6.053, 11.399], [7.467, 8.923, 10.436], [10.41, 6.859, 5.269], [5.325, 8.434, 11.95], [3.802, 6.824, 6.446], [8.268, 2.385, 10.203], [9.294, 2.764, 6.335], [7.808, 4.791, 9.786], [5.089, 1.95, 6.063], [6.44, 7.752, 10.961], [2.771, 4.06, 9.656], [7.906, 3.385, 8.936], [0.349, 3.302, 10.571], [3.947, 0.714, 7.964], [3.857, 0.179, 12.28], [9.305, 6.053, 7.486], [10.393, 0.914, 10.223], [6.349, 5.993, 7.441], [1.588, 5.143, 11.751], [4.117, 1.766, 11.85], [7.565, 9.588, 8.935], [6.233, 4.165, 5.504], [0.363, 7.516, 12.066], [6.339, 5.727, 5.834], [6.504, 0.295, 8.709], [4.952, 0.54, 9.215], [1.116, 8.856, 11.521], [2.498, 0.951, 5.819], [7.126, 8.416, 7.916], [6.422, 2.822, 6.372], [9.533, 4.225, 5.609], [9.432, 5.325, 11.902], [5.647, 7.122, 9.712], [2.637, 2.564, 11.794], [4.426, 9.67, 9.9], [5.906, 7.376, 8.146], [0.972, 3.854, 19.138], [8.048, 3.987, 19.1], [6.675, 11.124, 15.572], [7.992, 8.044, 22.874], [4.563, 9.482, 19.068], [0.988, 9.298, 21.29], [4.481, 2.56, 17.088], [0.991, 1.324, 21.484], [2.741, 10.711, 21.773], [4.49, 9.299, 21.292], [6.052, 6.492, 17.894], [-0.756, 6.894, 23.297], [2.741, 4.088, 23.245], [7.991, 6.572, 21.488], [-0.759, 9.334, 23.246], [4.489, 4.048, 21.288], [6.237, 4.086, 23.244], [6.24, 9.337, 23.249], [2.742, 1.648, 23.298], [4.228, 7.574, 18.626], [2.995, 6.813, 16.03], [8.435, 10.521, 17.488], [2.741, 5.459, 21.773], [-0.759, 10.709, 21.776], [9.366, 7.357, 16.178], [1.494, 7.971, 17.944], [-0.758, 4.086, 23.242], [6.24, 1.647, 23.303], [0.991, 4.049, 21.288], [6.216, 10.542, 19.631], [-0.743, 5.268, 19.646], [2.742, 6.897, 23.3], [9.6, 8.194, 19.042], [7.99, 9.299, 21.292], [4.493, 1.323, 21.484], [-0.683, 1.601, 17.452], [2.726, 5.192, 19.666], [4.49, 6.573, 21.485], [1.04, 10.669, 17.552], [6.24, 10.709, 21.778], [6.354, 3.313, 15.264], [0.992, 8.044, 22.872], [4.536, 3.758, 19.12], [0.95, 5.35, 17.699], [6.485, 2.112, 16.77], [7.99, 1.322, 21.489], [-0.798, 1.314, 15.436], [4.492, 2.794, 22.872], [6.835, 0.46, 12.662], [7.991, 2.795, 22.873], [4.49, 8.044, 22.874], [6.239, 6.898, 23.298], [2.797, 2.67, 19.102], [2.683, 1.573, 17.274], [-0.756, 2.775, 19.271], [-0.758, 1.647, 23.299], [0.992, 2.796, 22.871], [7.944, 5.639, 17.793], [-0.713, 10.65, 19.679], [0.872, 9.465, 19.175], [6.239, 5.46, 21.773], [0.99, 2.761, 17.358], [-0.758, 5.46, 21.772], [6.325, 2.815, 18.894], [6.168, 5.27, 19.631], [3.853, 10.26, 17.318], [8.01, 9.55, 19.161], [0.994, 6.574, 21.482], [-0.695, 6.586, 17.877], [2.737, 9.338, 23.243], [7.99, 4.048, 21.29], [2.735, 6.331, 17.97], [7.915, 6.515, 14.543], [7.89, 8.737, 14.094], [4.249, 3.5, 14.838], [5.735, 6.9, 15.932], [2.58, 1.796, 15.264], [0.787, 1.102, 13.944], [4.12, 8.401, 14.505], [4.429, 5.118, 17.623], [6.639, 8.302, 18.435], [2.744, 10.21, 19.682], [2.445, 9.002, 16.001], [9.179, 9.451, 15.578], [8.75, 9.832, 12.184], [7.3, 2.25, 13.409], [4.28, 5.53, 14.18], [0.779, 9.659, 14.963], [6.038, 9.7, 14.13], [4.88, 2.485, 13.04]]}, "notes_on_the_results": {"known_limit": "Where our DFT code holds a lanthanide's 4f shell in the core, it uses pslibrary's PAW files with an added f projector. That projector was set by agreement with VASP, so a repeat in VASP isn't wholly independent. "}, "run_times": ["melt and quench of 2 cells with the learned potential PET-MAD, 64 runs (162 atoms): 2,286 to 7,151 s each on 4 vCPUs (AMD EPYC, Intel Xeon).", "r²SCAN relaxation in our DFT code, 127 runs (162 atoms): 120 to 1,140 s each on 16 vCPUs (AMD EPYC, Intel Xeon).", "HSE06 single point in our DFT code, 4 runs (162 atoms): 818 to 1,476 s each on 16 vCPUs (Intel Xeon)."]}